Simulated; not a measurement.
{"series": "Substitutional Pb at the 90° Shockley partial (single period) in diamond-cubic elements", "what_changes": "the host", "about": "These values are gathered from the members' own records, and the series may have further members that aren't given here. A pair of members is compared in the methods that have both. The methods disagree on it if two put it in opposite orders, each by more than any stated margin, and it's otherwise too close to tell if one is within that margin. Signs are counted likewise. A percentage is null where the mean size is within the margin. Agreement between methods doesn't show that they're right.", "quantities": [{"quantity": "the binding energy at the best place found, with the Fermi level at mid-gap unless a note says otherwise, in eV (positive for attraction)", "methods_and_checks": ["Plane-wave PAW DFT, on periodic arrays of dislocations 1 to 4 nm apart. r²SCAN relaxed the structures, and the other methods are single points. This kind of calculation missed its small check against measurements. In Si, r²SCAN binds neutral O 44% and neutral B 90% more strongly than measured, and neutral Au 53% more weakly, though measurements average over sites. A weaker check of sites, mostly against images of nitride alloys, passed with 9 of 10: in eight cases in GaN, AlN and diamond (four from one experiment) r²SCAN puts the solute on the observed side of the core, as its size alone would, and in GaN it picks the dislocation that gathers more Al, but not the one that gathers more Mg. Binding energies in other hosts, and the charge levels, are unchecked."], "members": [{"member": "Si", "r²SCAN": 0.6, "HSE06": 0.6, "dielectric-dependent r²SCAN hybrid": 0.61}, {"member": "Ge", "note": "Its record lists doubts.", "r²SCAN": 0.49, "HSE06": 0.48, "dielectric-dependent r²SCAN hybrid": 0.5}], "agreement": {"margin": 0.03, "all methods": {"on_each_member's_sign": {"agree": 2, "disagree": 0}, "on_each_pair's_order": {"agree": 1, "disagree": 0}}, "HSE06 against r²SCAN": {"on_each_member's_sign": {"agree": 2, "disagree": 0}, "on_each_pair's_order": {"agree": 1, "disagree": 0}, "mean_difference": -0.005, "mean_absolute_difference_as_percent_of_the_mean_size": 0.9, "mean_absolute_difference_in_changes_between_members_as_percent_of_their_mean_size": 9.1}, "dielectric-dependent r²SCAN hybrid against r²SCAN": {"on_each_member's_sign": {"agree": 2, "disagree": 0}, "on_each_pair's_order": {"agree": 1, "disagree": 0}, "mean_difference": 0.01, "mean_absolute_difference_as_percent_of_the_mean_size": 1.8, "mean_absolute_difference_in_changes_between_members_as_percent_of_their_mean_size": 0.0}}}]}